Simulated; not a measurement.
{"formula": "SbO(AsO4)", "space_group": "P2_12_12_1", "property": "Seebeck coefficient against doping and temperature", "of": {"carriers": "holes"}, "method": {"name": "Boltzmann equation at a constant relaxation time, on HSE06's bands with spin–orbit coupling, as our own script fitted them to its levels and r²SCAN's", "program": "The DFT code and BoltzTraP2 26.3.1", "known_error": "In our only tests with gaps over 1 eV in r²SCAN, on three oxides and TiCoSb, whose gaps reach 2.2 eV, it fell short of all 14 measured coefficients, typically by a third. Our checks add no k-points between the lines that a note describes, so a value can occasionally be off by several times what they show, above all where many bands cross near an edge, as in a supercell."}, "notes": ["Each mass is that of one parabolic band with as many holes and the same conductivity or Seebeck coefficient.", "While one sign of carrier conducts, the coefficient depends on how the relaxation time changes with energy, and not on its length. The second set of values has scattering in proportion to the density of states, which in doped crystals missed measurements by more, nearly always falling short, and sometimes had the wrong sign.", "Doping only moves the Fermi level in the static crystal's bands, which is crude at 10²¹ per cm³. Phonon drag and polarons are left out, and whether the crystal can be so doped or so heated isn't calculated.", "The remaining notes are on the crystal's structure and ground state.", "The gap in r²SCAN is typically 20 to 30% too narrow, by our tests."], "caution": "Some of these results are doubtful; see the notes after them.", "values": {"net_doping_per_cm3": [1e+18, 1e+19, 1e+20, 1e+21], "seebeck_coefficient_microvolt_per_K": {"300 K": [762, 564, 365, 163], "600 K": [794, 595, 396, 193], "900 K": [807, 609, 410, 206]}, "seebeck_coefficient_with_scattering_by_density_of_states_microvolt_per_K": {"300 K": [791, 593, 395, 195], "600 K": [816, 617, 418, 212], "900 K": [818, 620, 421, 215]}, "seebeck_coefficient_by_axis_microvolt_per_K": {"a": {"300 K": [766, 568, 369, 165], "600 K": [793, 595, 396, 191], "900 K": [804, 606, 407, 203]}, "b": {"300 K": [706, 507, 308, 110], "600 K": [778, 580, 382, 191], "900 K": [822, 624, 426, 231]}, "c": {"300 K": [null, null, null, null], "600 K": [854, 656, 458, 262], "900 K": [872, 673, 474, 272]}}, "conductivity_over_relaxation_time_1e18_per_ohm_m_s": {"300 K": [0.0039, 0.039, 0.39, 3.7], "600 K": [0.0034, 0.034, 0.34, 3.3], "900 K": [0.003, 0.03, 0.3, 2.9]}, "conductivity_over_relaxation_time_by_axis_1e18_per_ohm_m_s": {"a": {"300 K": [0.011, 0.11, 1.1, 10], "600 K": [0.0096, 0.096, 0.95, 9.3], "900 K": [0.0083, 0.083, 0.83, 7.9]}, "b": {"300 K": [0.0008, 0.008, 0.077, 0.57], "600 K": [0.00052, 0.0052, 0.051, 0.46], "900 K": [0.00045, 0.0045, 0.045, 0.43]}, "c": {"300 K": [null, null, null, null], "600 K": [0.00022, 0.0022, 0.022, 0.23], "900 K": [0.00026, 0.0026, 0.026, 0.28]}}, "fermi_level_below_the_valence_band_top_eV": {"300 K": [-0.18, -0.12, -0.06, 0.01], "600 K": [-0.39, -0.27, -0.15, -0.02], "900 K": [-0.62, -0.44, -0.26, -0.07]}, "conductivity_mass_in_electron_masses": {"300 K": [7.3, 7.3, 7.3, 7.6], "600 K": [8.2, 8.2, 8.2, 8.5], "900 K": [9.4, 9.4, 9.4, 9.8]}, "seebeck_mass_in_electron_masses": {"300 K": [8.0, 8.0, 7.9, 6.9], "600 K": [5.1, 5.1, 5.1, 4.5], "900 K": [3.8, 3.8, 3.7, 3.4]}, "highest_power_factor_over_relaxation_time_1e10_W_per_m_K2_s": {"300 K": 10, "600 K": 12, "900 K": 12}, "doping_at_that_power_factor_per_cm3": {"300 K": 8e+20, "600 K": 1e+21, "900 K": 1e+21}, "seebeck_coefficient_at_that_power_factor_microvolt_per_K": {"300 K": 187, "600 K": 193, "900 K": 206}, "gap_of_these_bands_eV": 3.97}, "structure": {"cell": {"a": 4.923, "b": 8.789, "c": 9.215}, "sites": [["Sb", "4a", 0.1171, 0.152, 0.3972], ["As", "4a", 0.1069, 0.5291, 0.7879], ["O", "4a", 0.0503, 0.5011, 0.9675], ["O", "4a", 0.0797, 0.8243, 0.0283], ["O", "4a", 0.1778, 0.6123, 0.2454], ["O", "4a", 0.1869, 0.0201, 0.8061], ["O", "4a", 0.2226, 0.706, 0.7494]], "relaxed_in": "r²SCAN", "starting_structure": "a calculated one from the Materials Project"}, "ground_state": {"method": "r²SCAN", "program": "dft", "energy_above_hull_meV_per_atom": 0, "magnetic_order": "none"}, "notes_on_the_results": {"notes": ["The holes are so heavy that they may hop rather than move in bands, which the calculation assumes.", "The bands are r²SCAN's, corrected by a fit to HSE06's own levels at 36 k-points. Near the edges the fit misses a point that is left out of it by about 2 meV, on average.", "The bands have a gap of 3.97 eV, against a gap of 2.82 eV in r²SCAN with spin–orbit coupling.", "Within 0.3 eV of their top, the valence bands have maxima at the zone-boundary point k = (0, 0.5, 0.5) (one valley, shared by 2 bands) and at the zone-boundary point k = (0.5, 0, 0) (one valley, 0.23 eV lower). Here k is in the reciprocal axes of the conventional cell. Valleys with a barrier of under 15 meV between them count as one. Where two bands cross, the interpolation can make the crossing look like a valley.", "The sums count the calculated bands' states within 1.2 eV of the band edges, with BoltzTraP2's limit on the Fermi function's argument (fd._FD_XMAX) set to 60. For the second set, our script finds the mean squared velocity at each energy in bins of 0.005 meV, on up to eight randomly shifted k-meshes.", "BoltzTraP2 interpolated the bands from 246 k-points that symmetry leaves distinct, and misses further points near the edges by about 1 meV. The crystal's lattice planes lie up to 9.2 Å apart, so each k-point near a band edge was put on a line of 12 across the zone, at right angles to those planes. As a check, the sums were repeated with lines of half as many, and with a Fourier series that is smoother from one line to the next, each time with other random shifts. That changes the given tables of Seebeck coefficients and conductivities by 5% or less, with a coefficient's size taken as at least 86 μV/K and at most 500. The values along an axis are null wherever it conducts under 2% as well as the best, since the fit's errors of a few meV can exceed the bands' own dispersion along it.", "The values without an axis are for grains of all orientations side by side. It can conduct under 5% as well along b and along c as it does at best, so the coefficient there is of little use.", "The highest power factor is sought among the dopings of 10¹⁷ to 10²¹ per cm³ that give the coefficient the carriers' own sign, and leave the Fermi level within 0.5 eV of the gap. At 600 and 900 K it is still rising at one of those limits.", "The remaining notes are on the crystal's structure and ground state.", "Only estimates put some other structures of this formula higher, so one may still be lower. They rest partly on a stored DFT result in the DFT code's r²SCAN+rVV10, shifted by a fit to the scale of the DFT code's r²SCAN, and partly on a structure that a learned potential relaxed, and DFT didn't."]}, "run_times": {"this_property": ["r²SCAN+SOC single point with band energies, 5 runs (28 atoms, 24 k-points): from 26 s (bands at 6 k-points) to 1.7 min (bands at 69 k-points) on 16 vCPUs (AMD EPYC), summing to 4.3 min.", "Gaussian-process model of a hybrid's correction to the bands, 3 runs: 1 to 2 s each on 4 vCPUs (AMD EPYC), summing to 4 s.", "HSE06+SOC single point with band energies, 4 runs (28 atoms, 8 k-points, light settings): from 1.9 min (bands at 6 k-points) to 2.9 min (bands at 9 k-points) on 32 vCPUs (AMD EPYC), summing to 9.6 min.", "r²SCAN+SOC single point with band energies, 3 runs (28 atoms, 24 k-points, bands at 51 k-points): 2.9 to 12 min each on 16 vCPUs (Intel Xeon), summing to 18 min.", "BoltzTraP2, band interpolation and Boltzmann transport, 3 runs (28 atoms, 38 bands): from 26 s to 36 s (both of those: 246 irreducible k-points) on 4 vCPUs (AMD EPYC), summing to 96 s.", "BoltzTraP2, band interpolation and search for valleys (28 atoms, 38 bands, 99 irreducible k-points): 3 s on 4 vCPUs (AMD EPYC).", "Together these used 11 vCPU-hours."]}}